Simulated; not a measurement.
{"formula": "Ag2TeSe2S", "space_group": "Cc", "property": "Seebeck coefficient against doping and temperature", "of": {"carriers": "electrons"}, "method": {"name": "Boltzmann equation at a constant relaxation time, on r²SCAN's bands with spin–orbit coupling and without rVV10", "program": "The DFT code and BoltzTraP2 26.3.1", "known_error": "In our tests on 18 doped crystals with gaps under 1 eV in r²SCAN, it missed 76 measured coefficients by 24 μV/K in the median, and nine in ten by under 100."}, "notes": ["BoltzTraP2 interpolated the bands from 437 k-points that symmetry leaves distinct, and misses further points near the edges by about 3 meV.", "Each mass is that of one parabolic band with as many electrons and the same conductivity or Seebeck coefficient. Those are of the electrons alone, and count the undoped crystal's own among them.", "The values without an axis are for grains of all orientations side by side. In so low a symmetry the axes are the conductivity's principal ones, which are found anew at each doping and temperature.", "While one sign of carrier conducts, the coefficient depends on how the relaxation time changes with energy, and not on its length. The second set of values has scattering in proportion to the density of states, which in doped crystals missed measurements by more, nearly always falling short, and sometimes had the wrong sign.", "The highest power factor is sought among the dopings of 10¹⁷ to 10²¹ per cm³ that give the coefficient the carriers' own sign, and leave the Fermi level within 0.5 eV of the gap.", "Doping only moves the Fermi level in the static crystal's bands, which is crude at 10²¹ per cm³. Phonon drag and polarons are left out, and whether the crystal can be so doped or so heated isn't calculated.", "The remaining notes are on the crystal's structure and ground state.", "r²SCAN+rVV10 puts Cu's and Ag's filled d levels too high, so such a compound's gap is typically 0.6 to 1.1 eV too narrow, and can close."], "caution": "Some of these results are doubtful; see the notes after them.", "values": {"net_doping_per_cm3": [1e+18, 1e+19, 1e+20, 1e+21], "seebeck_coefficient_microvolt_per_K": {"300 K": [-458, -273, -141, -52], "600 K": [-601, -414, -233, -90], "900 K": [-122, -432, -292, -122]}, "seebeck_coefficient_with_scattering_by_density_of_states_microvolt_per_K": {"300 K": [-354, -164, -36, 16], "600 K": [-475, -284, -111, -3], "900 K": [-198, -338, -178, -32]}, "seebeck_coefficient_by_axis_microvolt_per_K": {"best conducting": {"300 K": [-440, -255, -132, -56], "600 K": [-594, -405, -229, -91], "900 K": [-39, -440, -288, -119]}, "second": {"300 K": [-474, -287, -145, -47], "600 K": [-601, -418, -234, -90], "900 K": [-199, -418, -293, -124]}, "third": {"300 K": [-481, -295, -151, -50], "600 K": [-615, -426, -241, -88], "900 K": [-158, -442, -297, -122]}}, "conductivity_over_relaxation_time_1e18_per_ohm_m_s": {"300 K": [0.055, 0.54, 4.7, 29], "600 K": [0.04, 0.4, 3.7, 24], "900 K": [0.12, 0.31, 2.7, 19]}, "conductivity_over_relaxation_time_by_axis_1e18_per_ohm_m_s": {"best conducting": {"300 K": [0.082, 0.78, 6.0, 37], "600 K": [0.053, 0.52, 4.7, 30], "900 K": [0.16, 0.39, 3.4, 24]}, "second": {"300 K": [0.057, 0.57, 5.4, 33], "600 K": [0.046, 0.45, 4.2, 27], "900 K": [0.14, 0.36, 3.1, 22]}, "third": {"300 K": [0.026, 0.26, 2.6, 17], "600 K": [0.022, 0.22, 2.1, 14], "900 K": [0.068, 0.18, 1.6, 11]}}, "undoped_seebeck_coefficient_microvolt_per_K": {"600 K": -38, "900 K": 0}, "undoped_seebeck_coefficient_with_scattering_by_density_of_states_microvolt_per_K": {"600 K": -225, "900 K": -115}, "undoped_seebeck_coefficient_by_axis_microvolt_per_K": {"best conducting": {"600 K": 128, "900 K": 84}, "second": {"600 K": -220, "900 K": -83}, "third": {"600 K": -110, "900 K": -39}}, "undoped_conductivity_over_relaxation_time_1e18_per_ohm_m_s": {"600 K": 0.0057, "900 K": 0.12}, "undoped_conductivity_over_relaxation_time_by_axis_1e18_per_ohm_m_s": {"best conducting": {"600 K": 0.008, "900 K": 0.16}, "second": {"600 K": 0.0062, "900 K": 0.13}, "third": {"600 K": 0.0029, "900 K": 0.065}}, "undoped_carriers_of_each_sign_per_cm3": {"600 K": 7.6e+16, "900 K": 2.1e+18}, "fermi_level_above_the_conduction_band_bottom_eV": {"300 K": [-0.06, 0.0, 0.09, 0.24], "600 K": [-0.21, -0.09, 0.04, 0.21], "900 K": [-0.33, -0.22, -0.04, 0.18]}, "conductivity_mass_in_electron_masses": {"300 K": [0.51, 0.52, 0.6, 0.97], "600 K": [0.7, 0.71, 0.77, 1.2], "900 K": [1.0, 1.0, 1.1, 1.5]}, "seebeck_mass_in_electron_masses": {"300 K": [0.76, 0.82, 1.2, 1.7], "600 K": [1.2, 1.2, 1.4, 1.6], "900 K": [1.4, 1.4, 1.5, 1.5]}, "highest_power_factor_over_relaxation_time_1e10_W_per_m_K2_s": {"300 K": 9.9, "600 K": 25, "900 K": 33}, "doping_at_that_power_factor_per_cm3": {"300 K": 2e+20, "600 K": 4e+20, "900 K": 5e+20}, "seebeck_coefficient_at_that_power_factor_microvolt_per_K": {"300 K": -104, "600 K": -150, "900 K": -172}, "gap_of_these_bands_eV": 0.72}, "structure": {"cell": {"a": 6.983, "b": 11.809, "c": 7.485, "beta": 113.1}, "sites": [["Ag", "4a", 0, 0.0753, 0], ["Ag", "4a", 0.0238, 0.2635, 0.5099], ["Te", "4a", 0.4996, 0.0958, 0.4971], ["Se", "4a", 0.2488, 0.3889, 0.8168], ["Se", "4a", 0.2507, 0.0569, 0.7851], ["S", "4a", 0.2896, 0.2554, 0.3453]], "relaxed_in": "r²SCAN+rVV10", "starting_structure": "a calculated one from the Open Quantum Materials Database"}, "ground_state": {"method": "r²SCAN+rVV10", "program": "dft", "energy_above_hull_meV_per_atom": 3, "magnetic_order": "none"}, "notes_on_the_results": {"notes": ["The undoped crystal's own electrons and holes change the coefficient by 10 μV/K or more up to 10¹⁹ per cm³ at 900 K, and the second set's often at heavier doping and lower temperature too. Those values hang on the gap, and on giving electrons and holes the same relaxation time. r²SCAN usually makes a gap too narrow. HSE06 gives these bands a gap of 1.24 eV.", "The bands have a gap of 0.72 eV, against a gap of 0.76 eV without spin–orbit coupling.", "Within 0.3 eV of their bottom, the conduction bands have minima at Γ (one valley), at a point near k = (0.19, 1, −0.17) (2 valleys, in one spin–orbit branch, 0.07 eV higher), at a point near k = (0.22, 1, −0.5) (2 valleys, in one spin–orbit branch, 0.08 eV higher), at a point near k = (0.67, 0, −0.33) (2 valleys, in one spin–orbit branch, 0.18 eV higher) and further off at other points. Here k is in the reciprocal axes of the conventional cell. Valleys with a barrier of under 15 meV between them count as one. Where the coupling parts the spins, a valley that is named for a point may lie beside it.", "The undoped values hang on the gap, and the coefficient above all on the assumption that electrons and holes have the same relaxation time. At 600 K they hold only for a perfect crystal, since a real one's defects can outnumber so few carriers. At 300 K the gap is too wide for the sums to give them.", "The remaining notes are on the crystal's structure and ground state.", "The crystal's relaxation moved far from the starting structure."]}, "run_times": {"this_property": ["r²SCAN single point, 2 runs (12 atoms): 15 s (32 k-points) and 38 s (135 k-points) on 4 vCPUs (AMD EPYC).", "r²SCAN single point with band energies (12 atoms, 84 k-points, bands at 150 k-points): 37 s on 16 vCPUs (AMD EPYC).", "r²SCAN single point with band energies (12 atoms, 84 k-points, bands at 5 k-points): 35 s on 4 vCPUs (AMD EPYC).", "r²SCAN+SOC single point with band energies, 5 runs (12 atoms, 84 k-points): from 31 s (bands at 5 k-points) to 3.9 min (bands at 127 k-points) on 16 vCPUs, summing to 8.9 min.", "BoltzTraP2, band interpolation and Boltzmann transport (12 atoms, 18 bands, 437 irreducible k-points): 23 s on 4 vCPUs (Intel Xeon).", "BoltzTraP2, band interpolation and search for valleys (12 atoms, 18 bands, 437 irreducible k-points): 14 s on 4 vCPUs (Intel Xeon).", "Together these used 2.7 vCPU-hours."]}}